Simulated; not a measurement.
{"formula": "PbCoRuO6", "space_group": "P312", "property": "magnetic ground state among collinear orders", "method": {"name": "r²SCAN+U (U = 2.3 eV on Co)", "program": "dft", "known_error": "On oxides and halides with a U in our tests, it told rightly whether a magnet has a net moment or is an antiferromagnet in 158 of 184, missed measured ordered moments by 0.3 μB on average, and gave an order to 10 of 11 that really have none. Its competing phases and elements may have used any of our builds. Put on one zero, their energies agreed within 0.13 meV per atom in nine of ten, but about one magnetic run in fifty ended in another state."}, "notes": ["The moments are spins alone, and a site's is that within a sphere whose radius is about 0.4 of its atom's shortest bond. That holds only a third to three quarters of a 4d or 5d ion's spin.", "The values with spin–orbit coupling rest on a further run, with no atom moved and the spins started along c. All the others leave it out.", "The polarisation is averaged over about 0.1 eV.", "The magnetic orders were compared without spin–orbit coupling, which is strong on Ru, and can change which is lowest."], "caution": "Some of these results are doubtful; see the notes after them.", "values": {"magnetic_order": "ferromagnetic", "kind_of_order_is_decided_in_this_method": true, "net_moment_μB_per_formula_unit": 2.95, "magnetisation_T": 0.34, "site_moments_μB": {"Co": 0.06, "Ru": 1.46, "O": 0.13}, "with_spin_orbit": {"sizes_of_spin_moments_μB": {"Ru": 1.46}, "net_spin_moment_μB_per_formula_unit": 2.94}, "without_it_on_the_same_k_points": {"sizes_of_spin_moments_μB": {"Ru": 1.46}, "net_spin_moment_μB_per_formula_unit": 2.95}, "list_of_orders": [{"order": "parallel spins", "energy_meV_per_magnetic_atom": 0}, {"order": "spins opposed in none of the Co–Ru pairs at 2.89 Å and all of the Co–Co pairs at 4.63 Å (1.5 μB on Co)", "energy_meV_per_magnetic_atom": 412}, {"order": "Co opposed to Ru (spins opposed in all of the Co–Ru pairs at 2.89 Å and none of the Co–Co pairs at 4.63 Å) (1.5 μB on Co)", "energy_meV_per_magnetic_atom": 413}]}, "structure": {"cell": {"a": 5.003, "c": 4.629}, "sites": [["Pb", "1a", 0, 0, 0], ["Co", "1d", "1/3", "2/3", 0.5], ["Ru", "1f", "2/3", "1/3", 0.5], ["O", "6l", 0.0061, 0.3661, 0.2726]], "relaxed_in": "r²SCAN+U (U = 2.3 eV on Co)", "starting_structure": "a calculated one from the Alexandria database"}, "ground_state": {"method": "r²SCAN+U", "program": "dft", "energy_above_hull_meV_per_atom": 32}, "notes_on_the_results": {"notes": ["By their coarse meshes of k-points, the list's energies can be several meV off.", "This is the lowest state found from 26 collinear starts. The list's distances and energies, per Ru, are from rougher runs with fewer k-points, on the structure relaxed from parallel spins. With the two compared states relaxed and with the full k-points, the best other state, which has no moments, lies 280 meV per Ru higher. The list leaves out further states, from +432 up.", "A run that starts from free atoms' orbitals, with high parallel spins, ends instead in another metallic state. That lies 47 meV per atom above the lowest state that a search of the orbitals finds, with both on a starting guess that a learned potential had relaxed and DFT hadn't.", "The majority spin has a gap of 0.44 eV, with the Fermi level within 0.05 eV of its lower edge.", "The crystal comes out as a metal with its U, which suits insulators: a U favours moments, and an order of charges or orbitals that would open a gap can be missed."]}}